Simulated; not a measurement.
{"formula": "BaRuF6", "space_group": "P-1", "property": "effective masses", "method": {"name": "r²SCAN without spin–orbit coupling or phonons, as the bare bands' conductivity masses, averaged over each edge's carriers at 300 K", "program": "The DFT code and BoltzTraP2 26.3.1"}, "notes": ["A carrier's mass is the harmonic mean over directions.", "The distance to the next band is the least at one k-point, among the states within 0.1 eV of the edge.", "A density-of-states mass is that of one band with both spins which would hold as many carriers.", "The moments are held in their order, which a real crystal may have lost at 300 K. Another order, even of nearly the same energy, can halve or double a heavy mass.", "Values are capped at 50 mₑ. A heavier mass is only rough, and the interpolation's noise can make it far too light.", "Coordinates of k are in the reciprocal axes of the conventional cell.", "The remaining notes are on the crystal's structure and ground state.", "r²SCAN can choose the wrong magnetic order, or give one to a crystal that really has none."], "caution": "Some of these results are doubtful; see the notes after them.", "structure": {"cell": {"a": 4.824, "b": 4.858, "c": 5.02, "alpha": 97.83, "beta": 98.12, "gamma": 98.01}, "sites": [["Ba", "1a", 0, 0, 0], ["Ru", "1h", 0.5, 0.5, 0.5], ["F", "2i", 0.1774, 0.272, 0.5731], ["F", "2i", 0.2637, 0.5683, 0.1764], ["F", "2i", 0.429, 0.8266, 0.7348]], "relaxed_in": "r²SCAN", "starting_structure": "a calculated one from the Alexandria database"}, "values": {"electron_mass_mₑ": 7.0, "electron_masses_by_direction_mₑ": {"at 26° from a": 5.2, "at 11° from [011]": 7.6, "at 9° from [1−11]": 9.6}, "electron_density_of_states_mass_mₑ": 3.4, "effective_density_of_conduction_states_at_300_K_per_cm3": 1.6e+20, "conduction_bottom_at": "zone-boundary point k = (0.5, −0.5, 0)", "distance_to_the_next_conduction_band_of_its_spin_eV": 0.08, "distance_to_the_conduction_bottom_of_the_other_spin_eV": 1.87, "hole_mass_mₑ": 26, "hole_masses_by_direction_mₑ": {"at 14° from the normal to the ab plane": 15, "at 4° from b": 28, "at 15° from a": "over 50"}, "hole_density_of_states_mass_mₑ": 16, "effective_density_of_valence_states_at_300_K_per_cm3": 1.6e+21, "valence_top_at": "zone-boundary point k = (0.5, 0, 0)", "distance_to_the_next_valence_band_of_its_spin_eV": "over 3", "distance_to_the_valence_top_of_the_other_spin_eV": 0.72}, "ground_state": {"method": "r²SCAN", "program": "dft", "energy_above_hull_meV_per_atom": 0, "magnetic_order": "ferromagnetic", "kind_of_order_is_decided_in_this_method": false}, "notes_on_the_results": {"notes": ["Holes, whose edge lies at the zone-boundary point k = (0.5, 0, 0): 14.9 mₑ at 14° from the normal to the ab plane, 28.5 at 4° from b and 67 at 15° from a, with a harmonic mean of 25.6. Their density-of-states mass, that of one band with both spins which would hold as many carriers as all their valleys do, is 15.6 mₑ. At the edge's own wavevector, the next band of its spin lies 3.38 eV lower. Among the states within 0.1 eV of the edge, that vertical distance falls to about 3.19 eV. The other spin's edge lies about 0.72 eV lower.", "The gap of these bands, 0.56 eV, is well under HSE06's, 2.41, so their edges may be other states than the real ones, or have other shapes.", "The remaining notes are on the crystal's structure and ground state.", "The crystal's relaxation began in space group R-3 with 8 atoms in the primitive cell, and didn't keep that symmetry.", "The magnetic order is undecided, since the lowest states are too close to rank with confidence.", "Without a U, the gap in r²SCAN of a compound with moments on an open d shell can be several times too narrow.", "The ground state leaves out spin–orbit coupling, which is strong on Ru, and can change or remove the moments, and with them the order and any gap."], "on_the_method": {"known_error": "We have no test on magnets or on bands as narrow as its electrons' and holes', whose masses depend strongly on the functional, and whose real carriers often hop as small polarons."}}, "run_times": {"this_property": ["r²SCAN single point with band energies, 4 runs (8 atoms, 360 k-points, spin-polarised): from 14 s (bands at 160 k-points) to 26 s (bands at 320 k-points) on 16 vCPUs (AMD EPYC), summing to 85 s.", "BoltzTraP2, band interpolation and Boltzmann transport (8 atoms, 3 bands, 380 irreducible k-points): 5 s on 4 vCPUs (AMD EPYC).", "Together these used 23 vCPU-minutes."]}}